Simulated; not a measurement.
{"material": "amorphous Si₅₉Al₂₉Y₇Ti₅ oxynitride with 28% N", "family": "silicate, aluminate and oxynitride glasses", "design": {"Al": 29, "Mg": 0, "Sr": 0, "La": 0, "Y": 7, "Sc": 0, "Ta": 0, "Ti": 5, "nitrogen": 28}, "nominal_atomic_percent": {"Si": 22.72, "Al": 11.17, "Y": 2.7, "Ti": 1.93, "O": 44.27, "N": 17.22}, "method": "A learned potential (a NEP fitted to r²SCAN) cooled 16 melts of about 399 atoms from 3868 K at 7 K/ps in LAMMPS. Anions were kept from pairing in the melts, and any percentage of N in the name is of the anions. The densities and neighbours are the potential's, at 300 K, over the 16 that stayed amorphous. The mean coordination counts the anions around a cation, which lie within 2.4 Å of Al, 2.1 Å of Si, 2.55 Å of Ti and 3 Å of Y, or 0.1 Å more for nitrogen. The neighbours are counted in the same way. The rest are means over small cells, which the potential quenched faster. r²SCAN in the DFT code relaxed the atoms without spin, in a cell whose volume the potential had set, and HSE06 was run on the result. A gap lies between a cell's highest filled and lowest empty levels at Γ, so tail and defect states count. The formation energy is from the elements' crystals and O₂ and N₂ molecules, with no correction. The quench is many orders of magnitude faster than any real melt's, and the glass has no hydrogen or pores, so a deposited film may be denser or lighter. This composition may crystallise, unmix or lose nitrogen when it is really melted.", "check_against_measurements": {"summary": "This method's density was compared with 56 measurements on bulk silicate, aluminate and oxynitride glasses, of which 23 were new after the potential's last refit. It was 4% low on average and 11% low at worst, in the only glass with Ta, and a change between two glasses was off by 3.7% (root mean square). Only one glass had Ti, and every one with nitrogen also had Mg, Sr, Sc, Y or La. The number density is the same quantity over the known mean mass, so it has the same errors. No deposited film was compared, and nor was any gap, formation energy or coordination number.", "properties": {"density": {"bar": "met", "least_change_taken_as_resolved": "8%"}, "number density": {"bar": "met", "least_change_taken_as_resolved": "8%"}}}, "density_g_per_cm3": {"mean": 2.911, "standard_error": 0.014}, "atoms_per_nm3": {"mean": 78.953, "standard_error": 0.358}, "mean_coordination": {"mean": 4.279, "standard_error": 0.011}, "formation_energy_ev_per_atom": {"mean": -2.456, "standard_error": 0.017}, "r2scan_gap_ev": {"mean": 2.603, "standard_error": 0.222}, "hse06_gap_ev": {"mean": 3.777, "standard_error": 0.228}, "each_glass_density_g_per_cm3": [2.907, 2.947, 2.964, 2.992, 2.888, 2.88, 2.881, 2.785, 2.992, 2.891, 2.895, 2.884, 2.931, 2.902, 2.985, 2.86], "neighbours": {"Al": {"O": {"number": 3.129, "distance_angstrom": 1.811}, "N": {"number": 1.055, "distance_angstrom": 1.891}}, "Si": {"O": {"number": 2.428, "distance_angstrom": 1.646}, "N": {"number": 1.575, "distance_angstrom": 1.724}}, "Ti": {"O": {"number": 3.049, "distance_angstrom": 1.982}, "N": {"number": 1.829, "distance_angstrom": 1.986}}, "Y": {"O": {"number": 5.238, "distance_angstrom": 2.406}, "N": {"number": 1.337, "distance_angstrom": 2.5}}}, "small_cells": {"asked": 6, "relaxed": 6, "with_hse06": 6, "whose_relaxation_ended_early": 0, "with_crystalline_order": 0}, "run_times": ["a learned potential's quench at 7 K/ps in LAMMPS, 4 melts to a run, 4 runs (397 to 400 atoms): 5,214 to 5,446 s each on 4 vCPUs (AMD EPYC).", "a learned potential's quench of 6 small cells in LAMMPS (78 atoms): 355 s on 4 vCPUs (AMD EPYC).", "r²SCAN relaxation, 6 runs (78 to 80 atoms): 28 to 63 s each on 16 vCPUs (Intel Xeon).", "r²SCAN single point, 6 runs (78 to 80 atoms): 9 to 13 s each on 16 vCPUs (Intel Xeon).", "HSE06 single point, 6 runs (78 to 80 atoms): 20 to 30 s each on 16 vCPUs (AMD EPYC, Intel Xeon)."]}